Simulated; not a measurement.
{"formula": "LaSc2In2", "space_group": "P4/mbm", "property": "optical response and colour of a metal", "method": {"name": "r²SCAN", "program": "dft", "known_error": "In our tests on 21 metals, its reflectance near 633 nm missed the measured one by 4 percentage points in the median, but by 19 to 28 in copper, TiN and AuAl₂, and in an earlier test by 38 in VN."}, "notes": ["The spectrum is that of independent particles, without local fields or spin–orbit coupling. The free electrons' damping isn't calculated, but taken as 0.1 eV. The transitions between bands are smeared by 0.1 eV, and their lifetimes, which would smooth peaks and dips, are left out.", "A reflectance is a flat surface's at normal incidence, and the colour is that of its mirror reflection in daylight. They and ε are means over polarisations. The film is free-standing and has that mean ε, and the sunlight is AM1.5G. The sphere is far smaller than the wavelength, and a value for a range is a mean over photon energy.", "r²SCAN misplaces the f levels of La, so the transitions from or to them are unreliable.", "The lowest plasmon is taken as the first energy at which ε₁ rises through zero with an ε₂ under 2, or under 5 if that zero is sharp. The strongest peak of energy loss can lie far higher. Over 8 eV ε₁ often grazes zero, so the plasmon can be many eV wide, and another zero could have counted. Its energy hasn't been tested against measurement."], "values": {"unscreened_plasma_energy_of_free_electrons_eV": 2.87, "least_unscreened_plasma_energy_over_polarisations_eV": 2.07, "polarisation_of_plasmon_and_onset": "along c", "lowest_plasmon_eV": 12.14, "interband_onset_eV": null, "reflectance_percent": {"450 nm": 50, "550 nm": 50, "633 nm": 55, "650 nm": 55}, "permittivity_at_633_nm": {"ε1": -1.4, "ε2": 20}, "interband_ε2": {"0.5 eV": 73, "0.75 eV": 38, "1 eV": 29, "1.25 eV": 26, "1.5 eV": 20, "2 eV": 19, "3 eV": 12, "5 eV": 10}, "plasmonic_quality_−ε1/ε2_at_633_nm": 0.07, "colour_CIELAB": {"L*": 77, "a*": 4, "b*": 1, "C*": 4}, "sunlight_absorbed_by_an_opaque_piece_percent": 45, "daylight_through_a_10_nm_film_percent": 27, "width_of_hyperbolic_range_eV": 0.0, "absorption_of_a_small_sphere_in_water_um2_per_um3": {"400 to 700 nm": 17, "700 to 1350 nm": 5.8}, "mean_interband_ε2_from_800_to_2500_nm": 34}, "structure": {"cell": {"a": 8.874, "c": 3.222}, "sites": [["La", "2a", 0, 0, 0], ["Sc", "4g", 0.123, 0.623, 0], ["In", "4h", 0.3267, 0.8267, 0.5]], "relaxed_in": "r²SCAN", "starting_structure": "a calculated one from the Alexandria database"}, "ground_state": {"method": "r²SCAN", "program": "dft", "energy_above_hull_meV_per_atom": 80, "magnetic_order": "none"}, "notes_on_the_results": {"notes": ["The free electrons' plasma energy is 2.87 eV (2.1 across c and 4.0 along c). The plasmon is given for light polarised along c, where the crystal conducts best. That polarisation's ε₁ first rises through zero at 4.80 eV, but with an ε₂ of 8.9 that is too damped to count as a plasmon. The lowest zero that is sharp, or has little loss, is the plasmon at 12.14 eV.", "Up to 8 eV, the mean ε₂ of the transitions between bands has a local peak of 11 at 5.1 eV. For light polarised along c, the ε₂ of the transitions between bands is already over 1 at 0.3 eV, the lowest energy that is looked at, so no onset is given. A clear window, in which it stays under 1 just above the plasmon, is looked for only where the plasmon lies under 5 eV.", "At 633 nm, depending on the polarisation, it reflects 54% across c and 57% along c, a contrast of 2 points by the unrounded values.", "Between 0.5 and 5 eV, a small sphere of it in water absorbs with its most prominent peak at 4.39 eV, where its cross-section for each volume is 58 μm² per μm³ and ε is −1.2 + 7.3i for the polarisation that absorbs most. The sphere's plasmon needs ε₁ near −3.5 and a small ε₂.", "From 0.84 eV to 1.92 eV, ε₁ is negative for one polarisation and positive for another, and that is the widest of several such stretches. But to count as hyperbolic it has to be larger in size than ε₂ in both, and no such range is 0.05 eV wide. Within that stretch it comes nearest at 0.97 eV, where ε is 9.2 + 28i across c and −13 + 30i along c."]}, "run_times": {"this_property": ["r²SCAN single point with independent-particle optics (10 atoms, 224 k-points, 112-point k-mesh for the optics, 176 bands, k·p interpolation between the k-points): 1.9 min on 4 vCPUs (AMD EPYC)."]}}